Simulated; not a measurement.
{"formula": "Sr2CaWO6", "space_group": "P2_1/c", "property": "the band gap in the modified Becke–Johnson potential, a semilocal stand-in for a hybrid", "method": {"name": "the mBJ potential, starting from the crystal as relaxed in r²SCAN", "program": "VASP 6.6.1", "run_in": "mBJ", "in_general": "Tran and Blaha's potential (2009) is made for gaps. It is self-consistent on the ground state's structure and magnetic order, without spin–orbit coupling. In our tests against measured gaps, it erred by 0.2 eV without bias for 29 common s–p semiconductors, where r²SCAN was 0.55 too low. mBJ averaged 0.7 too low for wide-gap insulators, 0.4 for empty d shells and 1.3 for copper(I). Open d shells can be far off. VASP gives the potential and its levels, and our own scripts find the band edges.", "caveats": ["The authors of mBJ fitted its two parameters to the measured band gaps of 23 solids, and this crystal may have been among them."]}, "values": {"band_gap_in_mBJ_in_eV": 4.39, "excess_of_the_least_direct_gap_over_the_band_gap_in_mBJ_in_eV": 0.04}, "structure": {"cell": {"a": 5.759, "b": 5.876, "c": 10.026, "beta": 125.22}, "sites": [["Sr", "4e", 0.2391, 0.0426, 0.7485], ["Ca", "2a", 0, 0, 0], ["W", "2d", 0.5, 0, 0.5], ["O", "4e", 0.1918, 0.1874, 0.4602], ["O", "4e", 0.2691, 0.7325, 0.4524], ["O", "4e", 0.3557, 0.0271, 0.2733]], "relaxed_in": "r²SCAN", "starting_structure": "a measured one from the Crystallography Open Database"}, "notes_on_the_results": {"notes": ["Band gap in mBJ, by VASP, on the structure that r²SCAN gave: 4.39 eV, indirect, from the zone-boundary point k = (0, 0.5, 0.5) to Γ. The least direct gap is 4.43 eV, at Γ. Here k is in the reciprocal axes of the conventional cell.", "The potential's strength c, which follows from the cell's mean of |∇ρ|/ρ, is 1.42. Becke and Johnson's own potential has c = 1.", "Band gap in r²SCAN itself, by our DFT code in the ground state: 3.59 eV, indirect, from a point near k = (0.02, 0.37, 0.22) to Γ."]}, "run_times": {"this_calculation": ["VASP, mBJ ground state and band-edge search, with its SCF unconverged (20 atoms, 36 k-points): 8.0 min on 16 vCPUs (AMD EPYC).", "VASP, mBJ ground state and band-edge search (20 atoms, 36 k-points): 10 min on 16 vCPUs (AMD EPYC).", "Together these used 4.9 vCPU-hours."]}}